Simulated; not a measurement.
{"formula": "Ba3SbN", "space_group": "P6_3/mmc", "property": "point defect", "of": {"defect": "Ba vacancy"}, "method": {"name": "r²SCAN+rVV10 supercell at one k-point, searched from several starting structures in PBEsol, corrected for its size, and set against HSE06's band edges", "program": "VASP 6.6.1, with our DFT code for the band edges and the permittivity, our DFT code for the search for higher spins, and pydefect 0.10.1 for the correction"}, "notes": ["Charges from +2 to −2 were calculated, in a supercell of 50 atoms whose images lie 10.0 Å apart. There, at one mean-value k-point, away from Γ, VASP relaxed 21 defect structures with PBEsol, and then, with r²SCAN+rVV10, the best at each charge that the defect held. A relaxation stops, often at its first step in the second functional, once it is predicted to gain under 4 meV more in the first or 8 meV in the second, and that gain is counted. One that runs out of steps may have up to 50 meV left. The size correction (after Kumagai and Oba) uses a static permittivity of 25 to 49 by axis.", "At a charge of 0 or above, the vacancy's holes can bond the anions around it in many ways. So further starting structures brought those anions together, or moved one towards the empty site. The most promising new structures, if any, were also relaxed in r²SCAN+rVV10, and count where it finds them clearly lower. A still lower one isn't ruled out.", "The remaining notes are on the crystal's structure and ground state.", "Without spin–orbit coupling, a narrow gap in r²SCAN+rVV10 of a compound of Sb, Te, Hg or Tl can be too wide as well as too narrow."], "caution": "Some of these results are doubtful; see the notes after them.", "structure": {"cell": {"a": 7.529, "c": 6.627}, "sites": [["Ba", "6h", 0.8396, 0.6792, 0.25], ["Sb", "2c", "1/3", "2/3", 0.25], ["N", "2a", 0, 0, 0]], "relaxed_in": "r²SCAN+rVV10", "starting_structure": "a calculated one from the Materials Project"}, "values": {"host_band_gap_eV": 1.43, "stable_charges": null, "transition_levels": [{"charges": "+2/+1", "above_valence_band_eV": 0.32, "below_conduction_band_eV": 1.11}, {"charges": "+1/0", "above_valence_band_eV": null, "below_conduction_band_eV": null}, {"charges": "0/-2", "above_valence_band_eV": null, "below_conduction_band_eV": null}], "formation_energy_with_fermi_level_at_valence_band_top_eV": {"+2": 1.29, "+1": 1.6, "0": null, "-2": 2.71}, "formation_energy_with_fermi_level_in_mid_gap_eV": 1.28, "growth_for_these_energies": {"favours_the_defect": "most", "chemical_potentials_from_elements_at_0_K_eV": {"Ba": -0.92}, "in_equilibrium_with": ["N₂ gas at 1000 K and 1 bar", "solid Ba₃Sb₂ from our own calculations"]}, "opposite_growth": {"chemical_potentials_from_elements_at_0_K_eV": {"Ba": 0.0}, "in_equilibrium_with": ["elemental Ba"], "adds_to_formation_energy_eV": 0.92}, "unpaired_electrons": {"+2": 2, "+1": 1, "0": 0, "-2": 0}, "capture_of_a_carrier": {"charge_before": 2, "captures": "electron", "zero_phonon_line_eV": 1.11, "relaxation_energy_eV": 0.75, "mean_phonon_energy_meV": 21, "huang_rhys_factor": null, "classical_barrier_to_nonradiative_capture_eV": 0.05, "emission_peak_if_radiative_eV": null, "emission_width_at_300_K_eV": null}}, "ground_state": {"method": "r²SCAN+rVV10", "program": "our DFT code", "energy_above_hull_meV_per_atom": 0, "magnetic_order": "none"}, "notes_on_the_results": {"notes": ["Aligned by the mean electrostatic potential, HSE06's valence-band top lies 0.28 eV below r²SCAN+rVV10's, and its conduction-band bottom 0.24 eV above r²SCAN+rVV10's, whose gap is 0.92 eV with the supercell's settings. These values leave out spin–orbit coupling, which narrows the ground state's gap by 0.09 eV. Unless it is said below, a deep level stays put while those edges move, so its depth changes by that edge's shift.", "At a charge of −2, its 2 nearest N (at first 2.67 Å away) move about 0.2 Å outwards. At a charge of +1, with one unpaired electron and 80% of the atoms' spin on two N, one N atom nearby moves 1.7 Å, and then has 1 N at 1.34 Å. At a charge of +2, with two unpaired electrons and 80% of the atoms' spin on two N, one N atom nearby moves 1.1 Å towards the site, and then has 1 N at 1.28 Å, while one other N atom moves 1.1 Å towards the site.", "At a charge of 0 it or the atoms near it can rearrange, but the best such structure that was found misses being stable by 0.66 eV where it comes nearest: one N atom nearby moves 1.0 Å, and then has 1 N at 1.48 Å, while 2 other N atoms move 0.5 to 0.9 Å.", "Where a closed shell's last filled and first empty orbitals lay close in energy and were at least partly localised, our DFT code relaxed it in r²SCAN+rVV10 both without spin and as a triplet. For the charge of +2, where they lay 0.72 eV apart, the triplet was then relaxed in VASP too, and there it lies 0.27 eV lower than the closed shell, and so takes its place. No state with opposed spins and no net moment was sought.", "At a charge of +2 the defect can capture an electron from the conduction-band bottom, which frees 1.11 eV. The atoms then move, and give 0.75 eV to phonons, so the emission peaks at 0.37 eV. Of that relaxation, 0.13 eV is the correction for the cell's size, mostly for the ions' polarisation beyond it. The motion and its forces are only those within the cell. By the forces that set off that motion, the phonons' mean energy is 21 meV, and so the Huang–Rhys factor is 36. That makes the band 0.29 eV wide at half its height in the cold, and 0.47 eV at 300 K. The two states' parabolas cross 0.05 eV up, which is the classical barrier to capture without light. Any error in HSE06's gap passes into these energies. Stiff modes rule the phonons' mean energy, and far softer ones may rule the atoms' motion, so that Huang–Rhys factor can't be trusted. By these energies so much of what the capture frees goes to phonons that it would hardly give light, so its peak and width are only for information. In our tests in GaN, this method's emission peaks were 0.15 to 0.9 eV too low.", "The closed shell at a charge of 0 came out unstable beside a stable open one, from whose structure it wasn't started. So a lower form or spin of it may have been missed, and its energy and levels aren't settled.", "These numbers aren't settled, and are only for information. The charges that came out stable are +2, +1 and −2. With the Fermi level at the valence-band top, the formation energy came out at 2.63 eV at a charge of 0. Counted from the valence-band top, the runs put the level (+1/−2) at 0.37 eV.", "N₂ is taken as no richer than at 1000 K and 1 bar, and all else is at 0 K. With the Fermi level less than 0.08 eV below the conduction-band bottom its energy is below zero, so it would form until it had pushed the Fermi level back.", "Each charge's spin was chosen at a k-point that splits degenerate levels, and in PBEsol unless another came close there or a triplet was run as above, so a higher one may be the true one. Only the nearest neighbours are listed, so longer bonds may be left out.", "The remaining notes are on the crystal's structure and ground state.", "Learned potentials relaxed some other structures of this formula and put them higher, and DFT didn't calculate them, so one may still be lower."], "on_the_method": {"known_error": "This sort of defect wasn't checked systematically, but donors' levels deeper than 0.1 eV were 0.4 eV from measured ones on average, and anion vacancies' 0.6 eV; formation energies were 0.5 eV off for Schottky and Frenkel pairs, nearly all in halides, and a like calculation of neutral oxygen vacancies was 0.8 eV off."}}, "run_times": {"this_property": ["Our DFT code, r²SCAN single point, 2 runs (10 atoms): 8 s (36 k-points) and 11 s (150 k-points) on 4 vCPUs.", "Our DFT code, r²SCAN single point with band energies, 2 runs (10 atoms, 36 k-points): 10 s (bands at 3 k-points) and 16 s (bands at 40 k-points) on 4 vCPUs (AMD EPYC).", "Our DFT code, HSE06 single point with band energies (10 atoms, 4×4×4 k-mesh, bands at 2 k-points): 89 s on 16 vCPUs (AMD EPYC).", "Our DFT code, r²SCAN single point with band energies (10 atoms, 80 k-points, bands at 4 k-points): 9 s on 4 vCPUs (AMD EPYC).", "Our DFT code, r²SCAN DFPT Γ-point phonons, permittivity and Born charges with their ground state (10 atoms, 80 k-points, 252-point k-mesh for the density and further k-points of its own for the field's response): 62 s on 16 vCPUs (AMD EPYC).", "pydefect, finite-size charge corrections, 24 runs: 2 to 5 s each on 4 vCPUs, summing to 63 s.", "Our DFT code, r²SCAN+rVV10 relaxation of a supercell's atoms, to compare its spins, 2 runs (49 atoms, 1 k-point): 5.0 min (7 steps) and 16 min (spin-polarised, 12 steps) on 4 vCPUs (Intel Xeon).", "Its runs, timed or not, include those on the perfect crystal, and any on an element, but not those behind its hull of competing phases."]}}